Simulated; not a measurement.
{"formula": "V2CrCo", "space_group": "P4/mmm", "property": "magnetocrystalline anisotropy and orbital moments", "method": {"name": "r²SCAN with spin–orbit coupling, in the projected form, by second variation, summed by tetrahedra, without the spins' canting", "program": "dft", "known_error": "On 20 ferromagnetic metals in our tests, given their measured structures and orders, it had the measured easy direction for 16 and the anisotropy constant within a factor of two for 10, but another order can reverse its sign. r²SCAN has no unique form for spins that can tilt. On 60 random magnets with small cells, in the DFT code but with smearing, older PAW data and coarser k-meshes, the spin–orbit part in its multicollinear form, which we trust less, differed from the projected form's by a median of 21%, and had the other sign for 6."}, "notes": ["In the calculated order, spins are opposed in all of the Cr–V pairs at 2.51 Å and in all of the Co–Cr pairs at 2.89 Å. The real crystal's pattern can be another.", "The anisotropy field is 2K/M, the magnetic hardness is √(K/μ₀M²), and the bound on the energy product is for a coercivity as large as that field.", "The anisotropy is for 0 K, and includes the dipolar energy. We haven't tested the orbital moments against measurements.", "The remaining notes are on the crystal's structure and ground state.", "r²SCAN puts the magnetic metals Cr, Fe and Co too low in energy beside many of their compounds, so one that has been made can seem unstable, most of all where that element is among its competing phases.", "r²SCAN can give a metal moments that are too large, or that the real one lacks, and can choose the wrong order."], "values": {"anisotropy_constant_MJ_per_m3": 0.065, "anisotropy_energy_meV_per_magnetic_atom": 0.005, "easy_axis": "c", "direction_is_clear_of_the_k_point_error": true, "anisotropy_field_T": 0.57, "magnetic_hardness_parameter": 0.99, "bound_on_the_energy_product_kJ_per_m3": 17, "spin_magnetisation_T": 0.29, "orbital_moments_μB": {"spins along c": {"V": -0.006, "Cr": -0.004, "Co": 0.031}, "spins along a": {"V": -0.004, "Cr": -0.004, "Co": 0.034}}}, "structure": {"cell": {"a": 4.084, "c": 2.914}, "sites": [["V", "2e", 0, 0.5, 0.5], ["Cr", "1a", 0, 0, 0], ["Co", "1c", 0.5, 0.5, 0]], "relaxed_in": "r²SCAN", "starting_structure": "a calculated one from the Alexandria database"}, "ground_state": {"method": "r²SCAN", "program": "dft", "energy_above_hull_meV_per_atom": 42, "magnetic_order": "ferrimagnetic"}, "notes_on_the_results": {"notes": ["Spin–orbit coupling is added to the collinear state by second variation. In r²SCAN the spin moments within atomic spheres are V 0.70, Cr −1.31, Co 1.21 μB. The magnetic atoms are taken to be those of V, Cr and Co.", "The easy axis is c. Spins at right angles to it, along a, cost 0.0050 meV per magnetic atom more, so K = 0.065 MJ/m³, to within about 0.017 from the k-points and how they are summed.", "In meV per magnetic atom, the energy along a less that along c is made of −0.0042 from spin–orbit coupling in second variation with smearing, +0.0025 from removing the smearing and +0.0067 from the dipolar fields between the atoms (without a sample's shape). Half the change in each element's spin–orbit energy is V +0.0006, Cr −0.0005, Co −0.0042. That splits what two elements cause together equally between them, and would add up to the first part if second order were exact. The shares leave out what removing the smearing adds, so they are at best a rough guide to which element causes the anisotropy.", "Orbital moments are means over a site's atoms, projected on orthogonalised (Löwdin) atomic orbitals, in second variation, and positive where parallel to the atom's spin.", "The dipolar part is summed over the spin density of the run without spin–orbit coupling. It leaves out each atom's field on itself, taking an atom to be all the points that lie nearest to it. With touching spheres as the atoms, it would be +0.0065 meV per magnetic atom, in place of +0.0067.", "In its projected form, r²SCAN sees the spin density only along the direction that is being tested, so a tilt of the spins away from that direction has no exchange field. Symmetry lets the spins cant when they lie along some of these directions. The projected form leaves out the energy of that canting, which can exceed the whole anisotropy, and reverse its sign.", "The finest k-mesh has 8,424 points. The directions' energies are summed on it by tetrahedra, which have no smearing but converge more slowly with the k-mesh. The density, the spin and orbital moments and the elements' shares have a Gaussian smearing of 0.1 eV. The PAW data and the cutoff, of 561 eV, are the defaults of the DFT code."]}, "run_times": {"this_property": ["r²SCAN single point (4 atoms, 1,053 k-points, spin-polarised): 14 s on 4 vCPUs (Intel Xeon).", "NumPy and SciPy, dipolar sum over the spin density: 2 s on 4 vCPUs (Intel Xeon).", "r²SCAN single point with force-theorem magnetic anisotropy, continued from the converged state (4 atoms, 1,053 k-points, 8,424-point k-mesh for the non-self-consistent bands, spin-polarised): 1.8 min on 4 vCPUs (Intel Xeon).", "Together these used 8.1 vCPU-minutes."]}}